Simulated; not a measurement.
{"formula": "ScMg", "space_group": "Pm-3m", "property": "shifts of the vibrations at Γ with pressure", "method": {"name": "harmonic modes at Γ, from force constants by displacements in r²SCAN, in cells with 2% less and more volume, with the shape and atoms relaxed, in the same magnetic order", "program": "The DFT code, with our own scripts for the modes and their slopes", "known_error": "In our only test on a metal, Sb, the slope was nearly twice the measured one, while in 14 insulators without moments, half of 62 measured slopes, all under 10 cm⁻¹ per GPa, were met within 0.4."}, "notes": ["A Grüneisen parameter is −d ln ν/d ln V, and a slope is that times the frequency over the bulk modulus, both at zero pressure and 0 K.", "In our tests on 20 non-magnetic metals in r²SCAN, 1.5 times the k-points along each axis changed the highest line's Grüneisen parameter by 3% or less in 18, and by 10 and 14% in the other two.", "The magnetic order lowers the symmetry, and so splits some lines. Their means are given.", "In our tests, two codes' Grüneisen parameters differed by up to 0.15 for lines above 170 cm⁻¹, and mostly by up to 0.4 for those from 90 to 150, and none under 90 was compared.", "The k-points can move a metal's low modes far: in our tests a denser mesh raised one by half in one metal, and made a large imaginary one real in another."], "caution": "Some of these results are doubtful; see the notes after them.", "structure": {"cell": {"a": 3.598}, "sites": [["Sc", "1a", 0, 0, 0], ["Mg", "1b", 0.5, 0.5, 0.5]], "relaxed_in": "r²SCAN", "starting_structure": "a calculated one from the Materials Project"}, "values": {"highest_mode_slope_cm-1_per_GPa": 6.7, "highest_mode_gruneisen_parameter": 1.29, "least_gruneisen_parameter_of_modes_from_50_cm-1": 1.29, "modes": [{"frequency_cm-1": 268, "symmetry": "T1u", "allowed_in": "infrared", "gruneisen_parameter": 1.29, "slope_cm-1_per_GPa": 6.7, "kinetic_energy_and_motion": "Mg 65%, Sc 35%"}], "bulk_modulus_GPa": 52}, "ground_state": {"method": "r²SCAN", "program": "dft", "energy_above_hull_meV_per_atom": 0, "magnetic_order": "antiferromagnetic", "kind_of_order_is_decided_in_this_method": false}, "notes_on_the_results": {"notes": ["If it's really a metal, free electrons largely hide the infrared lines.", "A separate calculation of its harmonic spectrum, by frozen waves, found no imaginary mode at its own wavevectors.", "The remaining notes are on the crystal's structure and ground state.", "The magnetic order is undecided, since the lowest states are too close to rank with confidence. DFT often gives a metal weak moments that the real one lacks, so this one's may not be real.", "In its magnetic order, a distortion strains the crystal by up to 0.8%, which is averaged out in the structure that is given."]}, "run_times": {"this_property": ["r²SCAN relaxation in a fixed cell, 3 runs (4 atoms, 2,250 k-points, spin-polarised, 1 step): 17 to 34 s each on 4 vCPUs, summing to 72 s.", "r²SCAN relaxation in a fixed cell, 2 runs (4 atoms, 2,250 k-points, spin-polarised, 1 step): 10 to 14 s each on 16 vCPUs (AMD EPYC).", "r²SCAN finite-difference Γ-point phonons with their ground state, 3 runs (4 atoms, 2,250 k-points, spin-polarised): 2.1 to 2.7 min each on 16 vCPUs (AMD EPYC), summing to 7.4 min.", "Together these used 2.2 vCPU-hours."]}}